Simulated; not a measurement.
{"series": "Ga in place of Co at the dislocations of Co", "what_changes": "the dislocation", "about": "These values are gathered from the members' own records, and the series may have further members that aren't given here. A pair of members is compared in the methods that have both. The methods disagree on it if two put it in opposite orders, each by more than any stated margin, and it's otherwise too close to tell if one is within that margin. Signs are counted likewise. A percentage is null where the mean size is within the margin. Agreement between methods doesn't show that they're right.", "quantities": [{"quantity": "the binding energy at the best place found, in eV (positive for attraction)", "methods_and_checks": ["Plane-wave PAW DFT, on periodic arrays of dislocations 1 to 4 nm apart. PBEsol relaxed the structures, or RPBE those of Fe, Co and Ni, and the other methods are single points. This kind of calculation narrowly missed its check against measurements. r²SCAN gave 9 of 13 bindings within a factor of 1.5 (median error 18%), while H in Al, N in Fe, O in Ta and Ag in Al were 36 to 70% too weak. Differences between like cases had 13 of 16 signs right, but a median error of 53%, where 50% was allowed. That covers only the hosts Al, Fe, Ni, Cu, Ag, Ta and W."], "members": [{"member": "basal ⟨a⟩ edge dislocation", "note": "Its record lists doubts.", "RPBE": 0.2, "r²SCAN": 0.01}, {"member": "prismatic ⟨a⟩ edge dislocation", "note": "Its record lists doubts."}]}]}